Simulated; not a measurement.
{"step": "cyclo[CH(SiH3)CHCHCHCH]* → cyclo[CH(SiH2)CHCHCHCH]* + H*", "face": "CsCl-type RuSi(110)", "about": "Part of a network of reactions for the thermal atomic layer deposition of RuSi on itself. The slab was cut from the crystal at rev-vdW-DF2's lattice (a = 2.931 Å), and is 6.3 Å thick, with its lowest 50% of atoms held and Ru and Si outermost. In rev-vdW-DF2 it had the lowest surface energy of 8 endings of 5 low-index faces that aren't polar, each in its smallest cell, at chemical potentials midway between those of the film's equilibria with its two neighbouring solids. In rev-vdW-DF2's tests of this slab with Cl, CO and an adatom, a finer k-mesh than the energies' moved an energy of adsorption by up to 0.03 eV (1.5%), a wider cell (where the site was the same) by 0.02 eV (1.1%), and more held layers by 0.04 eV (2.2%), where the percentages are of those energies' mean size. The film is taken to be this form of the crystal, though it may grow in another, or be amorphous.", "method": "Plane-wave PAW DFT in our DFT code. rev-vdW-DF2 made the structures and vibrations, from starts that learned potentials proposed, and r²SCAN+rVV10, optB88-vdW and RPBE are single points on those structures. optB88-vdW is close kin to rev-vdW-DF2, so their agreement shows little, and RPBE has no dispersion, so it binds large fragments too weakly. A star marks what is adsorbed. Each fragment is alone in its cell on a clean face, where a film that grows is crowded and rough. Energies are electronic, with no zero-point energy unless they say so. The slab is Ru32Si32, with its lowest 32 atoms held, in a cell of 0.97 nm² by 22.5 Å, with a dipole correction. Its k-mesh is 2×2 shifted for structures and 3×3 for energies, which are extrapolated from a Gaussian smearing of 0.2 eV. Each energy had a search for lower electronic states. rev-vdW-DF2's also tested for a magnet, and the other methods have spin only where it found one. Wavenumbers are with the slab held still, so by the reduced mass the stretch of a bond to one of its atoms is too low, by up to about half where that atom is much the lighter. Reactants and products are each at their lowest found, and apart, from runs that aren't among those timed here. For a metal complex that any cycle doses, a whole silane, H2, O2, O3 and N2O, that is only among the forms in which it lands from the gas. Free molecules and solids were relaxed in rev-vdW-DF2 too, in cells and meshes of their own, and each method has one cutoff for them and the slab. Atoms count as bonded within 1.22 times the sum of their covalent radii plus 0.1 Å, and hollows of different stacking aren't told apart.", "search": "The learned potential PET-MAD began 18 scans and 40 guesses with the bonds half made, and refined the lowest, which it also tried at 24 other places. Another learned potential climbed from 32 copies of the lowest tops. DFT tried 1 of the lowest paths, and a lower one may exist. Moves between sites and conformers are taken to be faster than the step. One calculator jumped between all these structures, which is the likely cause of any warning on its trajectory's energy.", "known_errors": ["Against 15 barriers of small molecules on Ru, Rh, Ir and NiAl, derived from measurements (three are those of functionals that match molecular beams, one of them RPBE), the mean absolute error was 0.41 eV (46% of the mean size) in rev-vdW-DF2, 0.50 (55%) in r²SCAN+rVV10, 0.35 (39%) in optB88-vdW and 0.16 (18%) in RPBE. On average rev-vdW-DF2 put the 7 from the gas 0.56 eV (77%) too low, the 5 splittings on the surface 0.29 eV (31%) too low and the 3 recombinations 0.28 eV (22%) too high. In rev-vdW-DF2, 29 differences between them of over 0.2 eV (0.87 on average) were 58% off, and 86% had the right sign. So rev-vdW-DF2 missed our pass mark (0.2 eV and 25%, with differences under 50% off and 85% right in sign). RPBE met it. Trends between faces are barely tested. No measured case had a halogen, a precursor or a large ligand, or was on Mo or a silicide.", "A random 162 steps were searched again on PET-MAD alone, about three times as hard and from another seed. In rev-vdW-DF2 its top was over 0.1 eV lower (about 14% of a typical barrier) in 24, and that much higher in 11. Only 10 of the lower ones were converged saddles that lead to the products, and those were at most 0.5 eV lower.", "As a test of the program alone, VASP made r²SCAN+rVV10 single points on the same structures for 1099 steps of smaller fragments without spin. Its barriers differed from our DFT code's by a mean 0.004 eV (0.6% of their mean size), and by at most 0.03."], "outcome": "The top is a saddle that was converged on DFT's forces, with a negative curvature along its mode. DFT relaxations from its two sides gave the structures before and after it. Those could stop at 0.05 eV/Å, so either may be a shelf and no true minimum.", "top_above_the_reactants_eV": {"rev-vdW-DF2": 0.27, "r²SCAN+rVV10": 0.33, "optB88-vdW": 0.28, "RPBE": 0.3, "range": "0.06 eV, 20% of their mean size (0.06 eV without RPBE)"}, "top_above_the_free_molecule_eV": {"rev-vdW-DF2": -2.2, "r²SCAN+rVV10": -2.37, "optB88-vdW": -1.85, "RPBE": -0.44, "range": "1.93 eV, 113% of their mean size (0.52 eV without RPBE)", "signs": "agree"}, "reaction_energy_eV": {"rev-vdW-DF2": -0.04, "r²SCAN+rVV10": -0.03, "optB88-vdW": -0.05, "RPBE": -0.03, "range": "0.02 eV, of values near zero (0.02 eV without RPBE)", "signs": "too near zero to tell"}, "rates": {"about": "By transition-state theory, at kT/h over the highest in free energy of the top and the two sides, with no tunnelling, diffusion or count of equivalent paths. Where two fragments meet, a constant is per site, and is to be multiplied by both coverages. The adsorbate's atoms vibrate harmonically on a rigid slab, with imaginary modes and those under 50 cm⁻¹ raised to that, which understates the entropy of what is loosely bound.", "°C": [200, 300, 400], "forward": {"rev-vdW-DF2_zero_point_change_to_the_top_eV": -0.07, "rev-vdW-DF2_prefactor_over_the_top_at_300_°C_per_s": "1.2e+13", "log10_rate_constant_per_s": {"rev-vdW-DF2": [10.9, 11.3, 11.6], "r²SCAN+rVV10": [10.3, 10.8, 11.2], "optB88-vdW": [10.8, 11.2, 11.5], "RPBE": [10.5, 11.0, 11.4], "range": [0.6, 0.5, 0.4], "range_without_RPBE": [0.6, 0.5, 0.4]}}, "backward": {"rev-vdW-DF2_zero_point_change_to_the_top_eV": -0.05, "rev-vdW-DF2_prefactor_over_the_top_at_300_°C_per_s": "7.4e+12", "log10_rate_constant_per_s": {"rev-vdW-DF2": [10.0, 10.5, 10.9], "r²SCAN+rVV10": [9.5, 10.1, 10.6], "optB88-vdW": [9.8, 10.4, 10.8], "RPBE": [9.8, 10.4, 10.8], "range": [0.5, 0.4, 0.3], "range_without_RPBE": [0.5, 0.4, 0.3]}}, "from_the_gas": {"about": "Of an ideal gas that is trapped at every collision, and then either leaves or takes this step, on 15 sites a nm².", "collisions_per_site_and_s_at_10_Pa": [8200.0, 7500.0, 6900.0], "log10_chance_per_collision": {"rev-vdW-DF2": [0.0, 0.0, 0.0], "r²SCAN+rVV10": [0.0, 0.0, 0.0], "optB88-vdW": [0.0, 0.0, 0.0], "RPBE": [-1.2, -2.1, -2.6], "range": [1.2, 2.1, 2.6], "range_without_RPBE": [0.0, 0.0, 0.0]}}}, "in_rev-vdW-DF2": {"apart": {"cyclo[CH(SiH3)CHCHCHCH]*": "Si to 2 Ru and 1 Si; H to 1 Ru (×2); C to 1 Ru (×4)", "H*": "H to 1 Ru", "cyclo[CH(SiH2)CHCHCHCH]*": "Si to 2 Ru and 1 Si; H to 1 Ru; C to 1 Ru (×4)"}, "along_the_path": {"before": {"eV_against_the_top_on_the_structures_mesh": -0.28, "parting_Si1–H4_Å": 1.82, "bonded": "Si to 2 Ru and 1 Si; H to 1 Ru (×2); C to 1 Ru (×4)"}, "top": {"eV_against_the_top_on_the_structures_mesh": 0.0, "parting_Si1–H4_Å": 3.17, "bonded": "Si to 2 Ru and 1 Si; H to 1 Ru (×2); C to 1 Ru (×4)"}, "after": {"eV_against_the_top_on_the_structures_mesh": -0.37, "parting_Si1–H4_Å": 4.32, "bonded": "Si to 2 Ru and 1 Si; H to 1 Ru (×2); C to 1 Ru (×4)"}}, "at_the_top": {"bonds_to_the_slab_Å": {"Si1–Ru(s)": [2.4, 2.57], "Si1–Si(s)": [2.65], "H3–Ru(s)": [1.75], "H4–Ru(s)": [1.72], "C7–Ru(s)": [2.33], "C9–Ru(s)": [2.26], "C11–Ru(s)": [2.28], "C13–Ru(s)": [2.35]}, "own_bonds_Å": {"Si1–H2": 1.5, "Si1–H3": 1.71, "Si1–C5": 1.96, "C5–C7": 1.52, "C7–C9": 1.42, "C9–C11": 1.49, "C5–C13": 1.52, "C11–C13": 1.42}, "bader_charge_e": -0.28, "bader_charges_e": {"Si1": 1.82, "C5": -0.6, "C7": -0.12, "C9": -0.12, "C11": -0.12, "C13": -0.12}, "work_function_eV": {"clean": 5.14, "with_it": 4.25}, "d_band_centre_of_the_bonded_atoms_when_clean_eV": -1.33, "largest_move_of_a_slab_atom_Å": 0.23, "wavenumbers_cm-1": "402i 128 142 165 235 260 287 302 326 374 393 459 575 578 608 742 755 780 794 807 877 910 920 958 961 1038 1050 1064 1131 1150 1225 1293 1326 1374 1451 1499 2083 2846 3081 3084 3094 3102", "structure_Å": "Si1 0.00 0.00 1.92; H2 -0.60 0.59 3.17; H3 -1.24 -1.16 1.74; H4 1.23 2.82 1.16; C5 1.47 -1.13 2.55; H6 1.36 -1.07 3.66; C7 1.48 -2.62 2.22; H8 0.68 -3.26 2.59; C9 2.83 -3.06 2.14; H10 3.18 -4.03 2.50; C11 3.72 -1.86 2.15; H12 4.75 -1.91 2.51; C13 2.90 -0.71 2.24; H14 3.28 0.25 2.61; Si(s) 1.22 -0.96 -0.22; Ru(s) 0.31 1.35 -0.04; Ru(s) -1.39 -0.98 0.00; Ru(s) 1.94 3.77 -0.09; Ru(s) 2.00 -3.29 0.05; Ru(s) 3.69 -0.99 0.05"}}, "doubts": ["Some of these results are doubtful; see the notes after them."], "notes_on_the_results": {"doubts": ["On PET-MAD the molecule broke as it landed in 48 of 112 tries, so it probably also has a faster way to split than this one."]}, "run_times": ["a search for a fragment's poses with the learned potential PET-MAD (78 atoms): 971 s on 16 vCPUs (AMD EPYC).", "a search for a step's saddles with the learned potential PET-MAD (78 atoms): 621 s on 16 vCPUs (AMD EPYC).", "rev-vdW-DF2 search for a saddle and its ends in our DFT code, with the learned potential PET-MAD choosing the steps, 2 runs (78 atoms): 273 to 495 s each on 16 vCPUs (AMD EPYC, Intel Xeon).", "rev-vdW-DF2 relaxation of a slab in our DFT code (64 atoms): 22 s on 16 vCPUs (AMD EPYC).", "rev-vdW-DF2 single point on a slab in our DFT code, with a search for lower electronic states, 3 runs (64 to 78 atoms): 13 to 242 s each on 16 vCPUs (AMD EPYC).", "r²SCAN+rVV10 single point on a slab in our DFT code, with a search for lower electronic states, 2 runs (64 to 78 atoms): 57 to 73 s each on 16 vCPUs (AMD EPYC).", "optB88-vdW single point on a slab in our DFT code, with a search for lower electronic states, 2 runs (64 to 78 atoms): 25 to 78 s each on 16 vCPUs (AMD EPYC, Intel Xeon).", "RPBE single point on a slab in our DFT code, with a search for lower electronic states, 2 runs (64 to 78 atoms): 15 to 29 s each on 16 vCPUs (AMD EPYC).", "searches for saddles and their ends with a learned potential, and not DFT (78 atoms): 22 s on one shared H100.", "rev-vdW-DF2 force constants of an adsorbate by finite differences in our DFT code, 3 runs (78 atoms): 200 to 706 s each on 16 vCPUs (AMD EPYC, Intel Xeon)."]}